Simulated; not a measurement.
{"formula": "Sr2CrN3", "space_group": "P-1", "property": "dielectric response", "method": {"name": "r²SCAN perturbation theory, at 0 K", "program": "dft"}, "notes": ["In our tests on crystals that have gaps under 1.5 eV and no Pb or Bi, the electronic permittivity was up to 40% off.", "The indices and the reflectance, at normal incidence, hold well below the gap and above the vibrations, and the polarisability is by Clausius and Mossotti's relation. A single permittivity is a mean over directions, and the single index and the reflectance follow from the mean electronic permittivity. The principal indices are listed lowest first, and the birefringence is their spread.", "Tensors have x along a and y in the plane of a and b, and a Born tensor is that of the atom at its site's listed position, with a row for each direction of the field. An element's sites are numbered in the structure's order.", "The listed frequencies are harmonic, at Γ and transverse, with each degenerate set given once. Stability away from Γ wasn't calculated."], "caution": "Some of these results are doubtful; see the notes after them.", "values": {"static_permittivity": 15.6, "electronic_permittivity": 6.24, "ionic_permittivity": 9.33, "refractive_index": 2.5, "principal_refractive_indices": [2.29, 2.473, 2.711], "birefringence": 0.421, "reflectance_below_the_gap": 0.183, "electronic_polarisability_Å3_per_formula_unit": 14.2, "static_permittivity_tensor": [[16.0, -0.7, 0], [-0.7, 15.5, -0.5], [0, -0.5, 15.3]], "electronic_permittivity_tensor": [[5.25, -0.09, -0.09], [-0.09, 6.23, 0.36], [-0.09, 0.36, 7.23]], "born_charges_e": [{"site": "Sr1", "mean": 2.59, "tensor": [[2.78, -0.19, -0.18], [-0.02, 2.22, 0.46], [0, 0.35, 2.79]]}, {"site": "Sr2", "mean": 2.66, "tensor": [[2.54, 0.23, 0.17], [0.03, 3.02, -0.53], [0.04, -0.38, 2.4]]}, {"site": "Cr", "mean": 1.77, "tensor": [[0.14, -0.4, -0.05], [-0.55, 3.07, -0.4], [0.11, -0.49, 2.08]]}, {"site": "N1", "mean": -2.69, "tensor": [[-1.72, 0.72, 0.16], [0.71, -4.46, -0.51], [0.24, -0.95, -1.89]]}, {"site": "N2", "mean": -1.76, "tensor": [[-2.35, -0.4, -0.05], [-0.4, -1.54, 0.03], [-0.01, -0.02, -1.37]]}, {"site": "N3", "mean": -2.57, "tensor": [[-1.39, 0.04, -0.05], [0.23, -2.31, 0.95], [-0.38, 1.48, -4.01]]}], "infrared_active_frequencies_cm-1": [119, 122, 161, 170, 183, 201, 273, 301, 322, 410, 452, 492, 750, 768, 818], "permittivity_that_each_adds": [0.98, 0.33, 0.18, 2.45, 2.26, 1.61, 0.15, 0.01, 0.04, 0.05, 0.16, 0.07, 0.13, 0.55, 0.37], "other_optical_frequencies_cm-1": [98, 120, 126, 144, 161, 175, 177, 205, 242, 319, 365, 407, 429, 489, 576, 734, 781, 880], "highest_polar_longitudinal_frequency_cm-1": 900}, "structure": {"cell": {"a": 5.716, "b": 5.952, "c": 6.644, "alpha": 72.94, "beta": 67.99, "gamma": 64.38}, "sites": [["Sr", "2i", 0.0839, 0.1851, 0.1699], ["Sr", "2i", 0.3416, 0.557, 0.3032], ["Cr", "2i", 0.3617, 0.0575, 0.6819], ["N", "2i", 0.1327, 0.3542, 0.7372], ["N", "2i", 0.3089, 0.9163, 0.4923], ["N", "2i", 0.4003, 0.8377, 0.909]], "relaxed_in": "r²SCAN", "starting_structure": "a measured one from the Crystallography Open Database"}, "ground_state": {"method": "r²SCAN", "program": "dft", "energy_above_hull_meV_per_atom": 0, "magnetic_order": "none"}, "notes_on_the_results": {"notes": ["The k-mesh may be coarse for the vibrations. It wasn't refined further, since a small error in their forces would change the static permittivity by under 4%.", "The least direct gap is only 1.00 eV in r²SCAN, whose gaps are usually too narrow, so the electronic permittivity and the figures that follow from it may be too large. In our tests r²SCAN's ε∞ was 7% above measurement in GaAs, but 29% in Cu₂O, whose band edge has d states.", "Of the 9.33 that the ions add to the mean permittivity, 2.45 comes from the vibration at 170 cm⁻¹ (kinetic energy 47% Sr, 30% N and 24% Cr), 2.26 from that at 183 cm⁻¹ (36% N, 33% Sr and 31% Cr) and 1.61 from that at 201 cm⁻¹ (49% Sr, 27% Cr and 25% N). The lowest vibration that adds 0.1 or more is at 119 cm⁻¹ (83% Sr), and adds 0.98. The polar vibrations' mean frequency, weighted by what each adds and taken over inverse squares, is 178 cm⁻¹.", "The lowest optical vibration's kinetic energy is 90% Sr, and the highest one's 87% N and 13% Cr.", "The structure's symmetry forbids piezoelectricity.", "The remaining notes are on the crystal's structure and ground state.", "At its size, the gap in r²SCAN is typically 20 to 40% too narrow, by our tests, and can be under half the real one."], "on_the_method": {"known_error": "In our tests against measurements, in r²SCAN, electronic permittivities over 5, in transition metals' compounds, were typically 16% too high (12 crystals), and static ones under 20 in those compounds were 13% off (10, mostly measured at room temperature)."}}, "run_times": {"this_property": ["r²SCAN DFPT Γ-point phonons, permittivity and Born charges with their ground state (12 atoms, 120 k-points, 120-point k-mesh for the density and further k-points of its own for the field's response): 59 s on 16 vCPUs (AMD EPYC)."]}}